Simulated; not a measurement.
{"material": "amorphous Si₅₈B₄₂ oxynitride with 47% N", "nominal_atomic_percent": {"B": 17.15, "N": 27.81, "O": 31.36, "Si": 23.68}, "how_its_cells_were_made": "The learned potential PET-MAD-S 1.6 cooled 6 melts of about 100 atoms (starting temperature 4000 to 4300 K) at 110 to 120 K/ps, with its pressure corrected to DFT's, to 45% of their starting temperature, and then to 300 K in a few ps. VASP, in r²SCAN+rVV10 without spin, then relaxed each glass's atoms and volume at 0 K. Springs kept the hot anions from pairing. So fast a quench leaves more disorder than a real glass has, and the composition may really crystallise or unmix.", "cell": "Number 6 of 6. One cell's values scatter about the glass's.", "atoms_in_the_cell": {"B": 17, "N": 29, "O": 32, "Si": 25}, "structure": {"method": "A learned potential's quench, last relaxed in r²SCAN+rVV10 by our DFT code.", "cubic_cell_side_angstrom": 10.693, "positions_angstrom": {"B": [[2.6, 9.74, 9.71], [3.66, 6.28, 2.11], [2.1, 6.62, 8.65], [9.61, 8.25, 0.34], [3.94, 4.07, 2.81], [9.66, 1.93, 1.17], [3.25, 5.76, 4.29], [2.95, 3.7, 7.03], [3.31, 3.23, 5.03], [3.97, 8.17, 8.55], [9.9, 8.24, 4.76], [1.03, 4.91, 5.4], [10.09, 10.58, 0.09], [3.18, 3.6, 9.55], [2.6, 8.26, 1.26], [4.12, 5.49, 8.3], [2.88, 1.84, 2.98]], "N": [[7.64, 9.67, 7.94], [9.89, 8.38, 3.35], [2.94, 9.22, 8.41], [3.01, 9.28, 0.37], [8.41, 1.59, 1.74], [10.46, 5.45, 6.31], [3.73, 2.77, 2.28], [9.61, 9.4, 10.04], [3.12, 8.6, 5.46], [2.04, 6.01, 5.03], [0.57, 4.02, 4.14], [7.79, 6.4, 3.84], [3.7, 4.39, 4.17], [3.6, 6.79, 8.69], [1.49, 7.15, 7.48], [2.8, 6.85, 1.1], [2.6, 2.08, 4.35], [0.19, 7.71, 0.84], [9.91, 1.35, 10.47], [7.03, 8.74, 3.58], [3.81, 6.86, 3.45], [1.81, 3.76, 6.12], [4.43, 9.72, 2.86], [6.46, 7.4, 6.4], [2.02, 8.74, 2.61], [6.18, 2.3, 1.23], [3.14, 4.39, 8.33], [0.63, 1.62, 8.08], [3.99, 2.94, 6.34]], "O": [[9.52, 7.64, 8.04], [9.19, 4.69, 2.62], [9.62, 3.58, 8.16], [10.19, 10.03, 7.26], [8.67, 1.33, 7.98], [8.48, 7.93, 1.12], [7.0, 3.62, 3.48], [10.63, 2.67, 1.8], [2.38, 0.74, 2.32], [3.46, 1.39, 8.36], [0.31, 7.99, 5.61], [7.01, 0.76, 9.85], [6.65, 10.22, 1.38], [4.35, 0.08, 6.35], [7.9, 5.13, 7.32], [4.19, 5.05, 1.86], [1.29, 6.14, 9.66], [6.48, 0.9, 3.57], [6.97, 7.07, 8.8], [4.19, 0.84, 0.51], [5.34, 5.22, 7.78], [5.17, 8.79, 8.4], [10.55, 10.24, 1.39], [6.08, 1.44, 7.55], [8.65, 3.94, 5.29], [1.79, 0.13, 9.86], [4.32, 3.45, 10.29], [1.78, 10.66, 6.36], [0.82, 5.06, 1.46], [0.0, 1.53, 5.48], [8.77, 8.18, 5.5], [2.08, 2.85, 9.95]], "Si": [[6.15, 10.07, 2.93], [10.57, 6.95, 7.04], [0.38, 8.85, 2.16], [4.52, 1.53, 7.1], [7.04, 2.22, 2.71], [7.28, 7.65, 4.94], [1.96, 7.44, 5.86], [3.45, 10.5, 1.54], [3.09, 9.83, 6.72], [7.26, 0.63, 8.28], [6.6, 8.37, 7.87], [0.02, 4.12, 2.54], [6.67, 6.06, 7.55], [4.56, 2.41, 0.84], [1.99, 1.51, 9.06], [8.17, 4.7, 3.89], [1.12, 2.63, 4.95], [0.38, 0.59, 6.77], [9.27, 9.24, 8.34], [9.86, 2.08, 8.82], [9.21, 4.4, 6.77], [1.24, 6.35, 0.59], [3.4, 8.55, 3.69], [8.29, 7.8, 2.75], [7.11, 0.96, 0.71]]}}, "density": {"method": "The volume that VASP's r²SCAN+rVV10 gave after the learned potential's quench.", "known_error": "It was 4% from the measured density (root mean square) in 45 oxide glasses and dense films.", "g_per_cm3": 2.45}, "thermal_conductivity": {"method": "Calculated by the harmonic theory of Allen and Feldman, in r²SCAN+rVV10 without spin, by our plane-wave PAW DFT code. That relaxed the cell's atoms again at its volume, to 0.003 eV/Å, and found its force constants by perturbation theory, at 500 eV and Γ. They were interpolated to 4×4×4 wavevectors, with the long-ranged forces of the Born charges. A mode's diffusivity sums its couplings to the others by the heat flux, and we gave that sum's delta function a Gaussian's standard deviation of 1.9 meV, which is four spacings of the lower half of the modes. The modes have Bose–Einstein statistics, and the structure is frozen at every temperature. Anharmonicity, the long free paths of sound waves, any electrons' heat and a film's interfaces are left out.", "known_error": "It usually reads low, and it failed its check on films. For about 55 bulk oxide glasses at room temperature, it gave a median 0.8 of the measured value, and 0.65 to 1.1 for eight in ten. About a quarter of those were measured as diffusivities, which we multiplied by our own heat capacities. For 19 oxide and nitride films the median was 0.8 too, but that range was 0.5 to 1.6, and it predicted the changes between one laboratory's films no better than assuming none. In–Zn and In–Ga–Zn oxides read 0.45 to 0.75, and no oxide of Hf or Zr could be checked. Other temperatures are nearly unchecked, and the cold values can be much lower still, as Si₃N₄'s was at 100 K.", "at_300_k_w_per_m_k": 0.987, "along_x_y_and_z_at_300_k_w_per_m_k": [0.894, 1.12, 0.947], "by_temperature_w_per_m_k": {"100 K": 0.403, "150 K": 0.609, "200 K": 0.768, "250 K": 0.89, "300 K": 0.987, "400 K": 1.12, "500 K": 1.21, "600 K": 1.27}}, "dielectric_response": {"method": "Perturbation theory in r²SCAN+rVV10 by our DFT code, on a shifted 2×2×2 mesh, with the ions' part from the harmonic modes at Γ. One soft mode can dominate that part in a cell.", "known_error": "These weren't themselves checked against measurements. In 356 oxide cells both constants were a median 2% above those of a method in VASP, whose static constant erred by about 25% against measured oxides. That one was 1.6 to 1.8 times too high for five of nine films with much La or Zr, and only 0.4 to 0.6 of the four highest measured constants, those of Nb₂O₅, SrTa₂O₆, LaLuO₃ and a bismuth borate.", "electronic_dielectric_constant": 2.9, "static_dielectric_constant": 5.44, "mean_born_charges_e": {"B": 2.1, "N": -2.05, "O": -1.79, "Si": 3.24}}, "run_times": ["r²SCAN+rVV10 relaxation, perturbation theory with a field and Allen–Feldman sums in our DFT code (103 atoms): 306 s on 16 vCPUs (AMD EPYC)."]}